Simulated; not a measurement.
{"formula": "NbAl3", "space_group": "I4/mmm", "property": "Raman spectrum", "method": {"name": "harmonic modes at Γ, from force constants by perturbation theory in r²SCAN", "program": "The DFT code, with our own scripts for the modes and their symmetries", "known_error": "In our tests on 8 metals, half of 23 measured Raman lines were met within 2.1%, but three were 13 to 15% off."}, "notes": ["The lines' areas aren't calculated.", "The k-points can move a metal's low modes far: in our tests a denser mesh raised one by half in one metal, and made a large imaginary one real in another."], "caution": "Some of these results are doubtful; see the notes after them.", "values": {"lines_allowed_by_symmetry": 2, "strongest_line_cm-1": null, "strongest_line_percent_of_area": null, "strongest_line_efficiency_1e-9_per_cm_per_sr": null, "total_efficiency_1e-9_per_cm_per_sr": null, "lines": [{"frequency_cm-1": 285, "symmetry": "B1g", "kinetic_energy_and_motion": "Al 100%"}, {"frequency_cm-1": 366, "symmetry": "Eg", "kinetic_energy_and_motion": "Al 100%"}], "optical_modes_by_where_symmetry_allows_them": {"Raman": "B1g + Eg", "infrared": "2A2u + 2Eu"}}, "structure": {"cell": {"a": 3.834, "c": 8.577}, "sites": [["Nb", "2a", 0, 0, 0], ["Al", "2b", 0, 0, 0.5], ["Al", "4d", 0, 0.5, 0.25]], "relaxed_in": "r²SCAN", "starting_structure": "a calculated one from the Materials Project"}, "ground_state": {"method": "r²SCAN", "program": "dft", "energy_above_hull_meV_per_atom": 0, "magnetic_order": "none"}, "notes_on_the_results": {"notes": ["In r²SCAN the crystal has no gap, so any laser would be in resonance.", "A separate calculation of its harmonic spectrum, by frozen waves, found no imaginary mode at its own wavevectors."]}, "run_times": {"this_property": ["r²SCAN DFPT Γ-point phonons with their ground state (4 atoms, 3,200 k-points): 1.7 min on 16 vCPUs (AMD EPYC)."]}}